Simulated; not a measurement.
{"formula": "ZrGeTe4", "space_group": "Cmc2_1", "property": "point defect", "of": {"defect": "O on Te's site", "site": ["Te", "4a", 0, 0.2217, 0.4233]}, "method": {"name": "HSE06 supercell at one k-point, with the atoms held where r²SCAN+rVV10 left them after a search in PBEsol, and corrected for its size", "program": "VASP 6.6.1, with our DFT code for the band gap and the permittivities, and pydefect 0.10.1 for the correction"}, "notes": ["Charges from +2 to −2 were calculated, in a supercell of 48 atoms whose images lie 10.1 Å apart. There, at one mean-value k-point, away from Γ, VASP relaxed 21 defect structures with PBEsol, and then, with r²SCAN+rVV10, the best at each charge that the defect held. A relaxation stops, often at its first step in the second functional, once it is predicted to gain under 4 meV more in the first or 8 meV in the second, and that gain is counted. One that runs out of steps may have up to 50 meV left. The size correction (after Kumagai and Oba) uses a static permittivity of 11 to 21 by axis. Of three sites it is on the one that is lowest at a charge of 0, by 0.45 and 0.55 eV in PBEsol. Its other charges were started only there, and on another site its levels may differ. Of the four sites that Te has, only three were calculated.", "An electron that might trap itself beside it wasn't sought. Only the nearest neighbours are listed, so longer bonds may be left out."], "caution": "The crystal's structure or ground state is in some doubt; see the notes after the results.", "values": {"host_band_gap_eV": 0.75, "stable_charges": [0], "transition_levels": []}, "structure": {"cell": {"a": 4.007, "b": 16.194, "c": 11.078}, "sites": [["Zr", "4a", 0, 0.1529, 0], ["Ge", "4a", 0, 0.2716, 0.1911], ["Te", "4a", 0, 0.1208, 0.7264], ["Te", "4a", 0, 0.2217, 0.4233], ["Te", "4a", 0, 0.3994, 0.6859], ["Te", "4a", 0, 0.4815, 0.4698]], "relaxed_in": "r²SCAN+rVV10", "starting_structure": "a measured one from the Crystallography Open Database"}, "ground_state": {"method": "r²SCAN+rVV10", "program": "our DFT code", "energy_above_hull_meV_per_atom": 0, "magnetic_order": "none"}, "notes_on_the_results": {"notes": ["VASP then ran HSE06 on one of the defect's structures and on the perfect cell, with the atoms held. Those are the states that were stable in r²SCAN or might become so, and the hybrid hasn't tested any other charge. The valence-band top is the perfect cell's highest level, moved by r²SCAN's step from its k-point to the true top, and the gap of 0.7 eV is HSE06's by our DFT code. These values leave out spin–orbit coupling, which narrows the ground state's gap by 0.09 eV.", "The defect is neutral at every Fermi level, with no level found in the gap. No positive state was found to be stable in the gap. No negative state was found to be stable in the gap.", "Counting from the valence-band top, the study from r²SCAN+rVV10's energies, in the same gap, has no level in the gap.", "At a charge of 0, it has 2 Zr at 1.99 Å, where Te had 1 Ge at 2.70 Å and 2 Zr at 2.98 Å (of which 1 Ge is now 3.40 Å away), and lies 1.1 Å off the site.", "The remaining notes are on the crystal's structure and ground state.", "In r²SCAN+rVV10, a gap as narrow as this crystal's is often half the real one, or less."], "on_the_method": {"known_error": "This sort of defect wasn't checked systematically, but donors' levels deeper than 0.1 eV were 0.3 eV from measured ones on average, and anion vacancies' 0.5 eV."}}, "run_times": {"this_property": ["Our DFT code, r²SCAN single point, 2 runs (12 atoms): 9 s (24 k-points) and 18 s (120 k-points) on 4 vCPUs (AMD EPYC).", "Our DFT code, r²SCAN single point with band energies (12 atoms, 81 k-points, bands at 100 k-points): 24 s on 16 vCPUs (AMD EPYC).", "Our DFT code, r²SCAN single point with band energies (12 atoms, 81 k-points, bands at 18 k-points): 30 s on 4 vCPUs (AMD EPYC).", "Our DFT code, HSE06 single point with band energies (12 atoms, 81 k-points, bands at 4 k-points): 2.9 min on 32 vCPUs (AMD EPYC).", "Our DFT code, r²SCAN single point with band energies (12 atoms, 81 k-points, bands at 4 k-points): 23 s on 4 vCPUs (AMD EPYC).", "Our DFT code, r²SCAN DFPT Γ-point phonons, permittivity and Born charges with their ground state (12 atoms, 120 k-points, further k-points of its own for the field's response): 3.2 min on 16 vCPUs (AMD EPYC).", "pydefect, finite-size charge corrections, 16 runs: 2 s each on 4 vCPUs (AMD EPYC), summing to 32 s.", "Its runs, timed or not, include those on the perfect crystal, and the semilocal search for the defect's structures."]}}